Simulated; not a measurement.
{"material": "amorphous Ta₆₉Al₃₁ oxide", "family": "amorphous high-κ oxides", "design": {"base": "Ta", "second": "Al", "second_percent": 31, "third": null, "third_percent": 0, "fourth": null, "fourth_percent": 0, "nitrogen": 0}, "nominal_atomic_percent": {"Al": 9.72, "O": 68.65, "Ta": 21.63}, "method": "One cell of this glass, which learned potentials quenched from the melt and DFT then relaxed. One cell's values scatter about the glass's. Springs kept the hot anions from pairing. So fast a quench leaves more disorder than a real glass has, and the composition may really crystallise or unmix. VASP then calculated the cells in r²SCAN+rVV10 at one k-point, without spin. A cell counts as relaxed if no force is over 0.15 eV/Å. A learned potential proposes how the ions follow a strain or a field, and directions in which it slides are pinned. That can leave one cell's modulus a fifth too high. The moduli are Voigt's averages, an upper bound. Neighbours are counted within 1.32 times the cation's usual distance to its three nearest anions, and their means are over the cations. The mean bond length averages each kind of bond's median. The formation energy is from the elements' crystals and molecules, whose runs had their own cutoff and k-meshes, with no correction. The electrons' responses are plain r²SCAN's. The spectrum is of independent electrons on a finer mesh, with the empty bands raised by HSE06's shift. Tauc's line is fitted where α is 30,000 to 200,000 per cm, and no gap is given where it ends well below the cells' lowest transitions. The index is at 633 nm, from ε∞ in a finite field, with that spectrum's dispersion.", "check_against_measurements": {"summary": "Against measurements on dense films and bulk glasses of oxides and oxynitrides, this method's mean error, and its root-mean-square error in a change, were: density 1% low and 5% (45 cases); Young's modulus 18% low and 21% (29 cases); index 1% high and 3% (34 cases); dielectric constant κ 3% low and 37% (76 cases); Tauc gap 13% low and 23% (31 cases, and 1 with no value). Over amorphous materials of all sorts, they were 1% high and 2% for 50 bond lengths, and 1% high and 13% for 53 coordination numbers. No formation energy or thermal conductivity was compared.", "properties": {"density": {"bar": "met", "least_change_taken_as_resolved": "12%"}, "Young's modulus": {"bar": "missed, with an error in a change of 21% (23% among films), against a bar of 11% and 64% for predicting no change", "least_change_taken_as_resolved": "26%"}, "refractive index": {"bar": "missed, with an error in a change of 4.1% among films, against a bar of 3.5% and 19% for predicting no change", "least_change_taken_as_resolved": "7%"}, "dielectric constant κ": {"bar": "missed, with an error in a change of 37% (45% among films), against a bar of 15% and 90% for predicting no change", "least_change_taken_as_resolved": "57%"}, "Tauc gap": {"bar": "missed, with an error in a change of 23%, against a bar of 9% and 39% for predicting no change", "least_change_taken_as_resolved": "26%"}, "mean bond length": {"bar": "missed, with an error in a change of 2.7% among films, against a bar of 2% and 22% for predicting no change", "least_change_taken_as_resolved": "4%"}, "mean coordination number": {"bar": "missed, with an error in a change of 13% (15% among films), against a bar of 10% and 69% for predicting no change", "least_change_taken_as_resolved": "17%"}}}, "atoms_in_the_cell": {"Al": 10, "O": 70, "Ta": 22}, "density_g_per_cm3": 6.614, "youngs_modulus_gpa": 104.061, "mean_coordination": 5.25, "mean_bond_length_angstrom": 1.914, "formation_energy_ev_per_atom": -3.062, "static_dielectric_constant": 14.636, "refractive_index": 1.999, "tauc_gap_ev": 4.641, "bulk_modulus_gpa": 73.559, "shear_modulus_gpa": 41.156, "electronic_dielectric_constant": 3.849, "hse06_gap_between_levels_at_gamma_ev": 4.291, "failures": [], "structure_from_the_learned_potential": {"cubic_cell_side_angstrom": 11.18, "positions_angstrom": {"Al": [[4.654, 6.537, 3.718], [1.308, 10.357, 3.886], [7.696, 0.093, 8.703], [8.976, 0.219, 0.328], [5.014, 1.845, 10.269], [10.927, 0.496, 6.053], [0.24, 2.462, 3.803], [2.696, 8.025, 8.321], [3.538, 0.014, 0.894], [8.271, 5.672, 5.162]], "O": [[4.299, 1.048, 4.087], [0.488, 5.992, 2.448], [4.953, 5.63, 5.215], [1.539, 3.76, 4.349], [9.711, 2.853, 3.415], [2.671, 4.48, 7.462], [7.779, 9.17, 5.977], [7.073, 4.921, 11.109], [1.244, 7.599, 0.138], [8.212, 1.283, 1.466], [4.83, 5.336, 8.441], [8.934, 0.902, 9.837], [9.42, 0.106, 5.216], [9.815, 6.089, 10.815], [7.898, 4.002, 5.474], [4.302, 5.099, 10.915], [0.13, 2.136, 5.568], [1.238, 8.809, 7.873], [7.206, 1.476, 4.34], [2.777, 1.602, 0.946], [7.016, 10.059, 3.542], [8.002, 7.207, 9.477], [7.178, 6.586, 4.213], [0.683, 2.834, 8.145], [5.381, 5.998, 2.249], [10.881, 0.368, 7.872], [4.207, 0.194, 10.469], [3.009, 9.877, 3.927], [0.904, 10.253, 10.068], [5.541, 10.739, 5.547], [11.042, 6.271, 8.386], [5.627, 2.593, 6.52], [10.06, 8.358, 7.295], [5.235, 8.266, 3.724], [0.803, 0.813, 3.162], [3.506, 7.569, 6.847], [0.184, 1.855, 10.718], [10.588, 11.001, 0.965], [6.548, 9.726, 8.461], [7.489, 0.796, 7.008], [6.387, 7.35, 7.227], [10.373, 8.621, 10.127], [9.872, 6.055, 4.566], [4.819, 10.631, 1.889], [0.78, 3.06, 2.054], [1.458, 4.606, 10.392], [3.844, 2.837, 9.417], [9.232, 2.485, 7.534], [7.496, 7.626, 1.404], [2.922, 6.203, 3.569], [9.53, 3.722, 9.823], [0.288, 4.964, 6.282], [3.535, 4.09, 2.035], [0.629, 9.051, 2.824], [10.146, 8.127, 1.348], [8.715, 6.461, 6.726], [4.008, 0.121, 7.491], [0.845, 10.518, 5.508], [5.481, 2.623, 0.527], [6.203, 0.942, 9.297], [7.41, 4.265, 8.297], [8.878, 9.926, 8.469], [0.471, 7.642, 5.073], [6.903, 3.808, 2.436], [2.359, 6.564, 9.207], [9.082, 8.33, 3.601], [8.207, 9.829, 0.03], [3.864, 8.958, 9.222], [1.973, 10.445, 1.189], [2.796, 2.116, 6.126]], "Ta": [[10.369, 2.174, 9.113], [4.762, 10.285, 3.721], [7.516, 2.958, 6.94], [7.619, 10.979, 5.278], [8.279, 5.174, 9.831], [0.585, 6.219, 10.105], [7.256, 8.129, 3.195], [4.879, 6.362, 6.905], [7.994, 2.414, 2.908], [0.509, 9.314, 0.589], [8.055, 8.322, 7.603], [1.996, 4.794, 2.842], [10.69, 6.656, 6.413], [1.426, 3.448, 6.522], [10.803, 7.458, 3.347], [8.769, 8.06, 0.003], [4.428, 1.28, 5.94], [3.278, 4.608, 9.392], [5.321, 4.421, 1.202], [4.852, 10.458, 8.877], [10.989, 9.739, 8.579], [0.982, 1.368, 1.211]]}}, "structure_relaxed_by_dft": {"cubic_cell_side_angstrom": 11.048, "positions_angstrom": {"Al": [[4.363, 6.419, 3.709], [1.248, 10.196, 3.912], [7.615, 0.077, 8.596], [8.87, 0.295, 0.304], [5.003, 1.863, 10.156], [10.811, 0.622, 6.013], [0.298, 2.482, 3.762], [2.56, 7.843, 8.117], [3.569, 11.034, 0.9], [8.288, 5.507, 5.215]], "O": [[4.275, 1.0, 3.913], [0.289, 5.887, 2.325], [4.672, 5.351, 5.064], [1.476, 3.872, 4.256], [9.656, 2.88, 3.412], [3.115, 4.482, 7.286], [7.622, 8.99, 5.893], [6.958, 4.858, 11.0], [1.268, 7.474, 0.188], [8.165, 1.414, 1.422], [4.866, 5.488, 8.67], [8.873, 0.957, 9.687], [9.362, 0.101, 5.116], [9.597, 6.032, 10.818], [7.895, 3.817, 5.36], [4.165, 5.133, 11.007], [0.207, 2.265, 5.551], [0.991, 8.351, 7.598], [7.105, 1.362, 4.182], [2.871, 1.589, 1.069], [6.894, 9.713, 3.473], [7.827, 7.111, 9.368], [7.097, 6.3, 4.296], [0.798, 3.062, 8.029], [5.432, 6.174, 2.318], [10.778, 0.413, 7.816], [4.199, 0.217, 10.344], [2.938, 9.722, 3.888], [0.964, 9.997, 9.801], [5.506, 10.609, 5.471], [10.703, 6.067, 8.388], [5.587, 2.608, 6.371], [9.77, 8.317, 7.129], [5.053, 8.078, 3.889], [0.797, 0.808, 3.158], [3.446, 7.356, 6.7], [0.396, 1.81, 10.511], [10.494, 10.912, 0.872], [6.387, 9.544, 8.321], [7.473, 0.736, 6.884], [6.23, 7.015, 7.015], [10.266, 8.449, 9.983], [9.913, 5.904, 4.677], [4.812, 10.303, 1.816], [0.808, 3.042, 1.996], [1.441, 4.585, 10.51], [3.808, 2.864, 9.385], [9.262, 2.489, 7.394], [7.369, 7.423, 1.281], [2.665, 6.305, 3.35], [9.484, 3.69, 9.749], [0.948, 5.387, 6.28], [3.628, 4.098, 2.246], [0.58, 8.999, 2.724], [9.967, 8.13, 1.314], [8.653, 6.291, 6.767], [3.91, 0.223, 7.34], [0.903, 10.502, 5.555], [5.47, 2.672, 0.555], [6.152, 0.978, 9.127], [7.313, 4.11, 8.222], [8.725, 9.747, 8.453], [0.341, 7.817, 4.959], [6.843, 3.899, 2.528], [2.213, 6.412, 9.054], [8.805, 7.986, 3.486], [8.03, 9.813, 0.044], [3.628, 8.911, 8.981], [1.965, 10.361, 1.088], [2.832, 2.238, 5.904]], "Ta": [[10.366, 2.197, 8.981], [4.708, 10.088, 3.675], [7.486, 2.816, 6.859], [7.563, 10.72, 5.102], [8.168, 5.109, 9.715], [0.46, 6.105, 10.093], [6.905, 7.688, 3.114], [4.638, 5.98, 6.826], [7.941, 2.465, 2.92], [0.504, 9.178, 0.542], [7.788, 8.079, 7.505], [1.872, 4.773, 2.658], [10.67, 6.726, 6.404], [1.576, 3.611, 6.404], [10.573, 7.394, 3.275], [8.578, 8.03, 11.031], [4.41, 1.303, 5.767], [3.295, 4.658, 9.405], [5.315, 4.41, 1.313], [4.717, 10.353, 8.71], [10.779, 9.577, 8.397], [1.054, 1.307, 1.191]]}}, "run_times": ["melt and quench on the learned potential PET-MAD-S 1.6 (with VASP's single points, to correct its pressure), 6 runs (102 atoms): 3,590 to 8,979 s each on 4 vCPUs (AMD EPYC, Intel Xeon).", "r²SCAN+rVV10 relaxation in VASP, 6 runs (102 atoms): 355 to 2,613 s each on 16 vCPUs (AMD EPYC).", "r²SCAN response to a field in VASP, 4 runs (102 atoms): 1,293 to 3,980 s each on 16 vCPUs (AMD EPYC, Intel Xeon).", "r²SCAN response to a field in VASP (again, by damped steps, as the Born charges had missed their sum rule) (102 atoms): 3,971 s on 16 vCPUs (AMD EPYC).", "r²SCAN+rVV10 force constants in VASP, 4 runs (102 atoms): 529 to 843 s each on 16 vCPUs (AMD EPYC, Intel Xeon).", "r²SCAN+rVV10 elastic constants in VASP, 6 runs (102 atoms): 702 to 1,432 s each on 16 vCPUs (AMD EPYC, Intel Xeon).", "HSE06 levels in VASP, 4 runs (102 atoms): 190 to 333 s each on 16 vCPUs (AMD EPYC, Intel Xeon).", "r²SCAN optical spectrum in VASP, 4 runs (102 atoms): 507 to 961 s each on 16 vCPUs (AMD EPYC)."]}